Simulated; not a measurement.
{"formula": "La3EuHf4O14", "space_group": "R-3m", "property": "relaxed structure and formation energy", "method": {"name": "r²SCAN", "program": "dft", "known_error": "On oxides and halides in our tests, it missed measured formation enthalpies by 0.07 eV per atom and volumes by 1% on average. Its competing phases and elements may have used any of our builds. Put on one zero, their energies agreed within 0.13 meV per atom in nine of ten, but about one magnetic run in fifty ended in another state."}, "notes": ["A learned potential took the relaxation's first steps, and DFT finished it. No distortion of lower symmetry was looked for, except any that an order of spins or orbitals brings, so the crystal may be unstable against one.", "The values with spin–orbit coupling rest on a further run, with no atom moved and the spins started along c. All the others leave it out.", "The hull is built from a list of measured and predicted phases of these elements, in the same method. Most of those were relaxed by a learned potential and then loosely by DFT, which in a few left the potential's cell as it was.", "In our tests the cohesive energies of 22 transition metals missed by 0.4 eV per atom on average, and a compound carries its elements' errors in proportion.", "A label such as Hf1 counts that element's sites, in the structure's order.", "Our list of phases has no other structure of this formula, so none was compared.", "r²SCAN puts Eu's filled 4f levels too high, which narrows the gap of a compound of divalent Eu or closes it, and its volume can be 5% too small. It also binds trivalent Eu too weakly, by about 0.6 eV for each Eu atom beyond its usual error, in our test against measurement.", "Beside the open 4f shell of trivalent Ce, Eu or Yb, the gap in r²SCAN usually opens at the 4f levels, and was 4 to 8 times too narrow in our tests on five oxides.", "r²SCAN can choose the wrong magnetic order, or give one to a crystal that really has none."], "caution": "Some of these results are doubtful; see the notes after them.", "values": {"formation_energy_eV_per_atom": -3.774, "energy_above_hull_meV_per_atom": 0, "cohesive_energy_eV_per_atom": 7.37, "band_gap_eV": 0.69, "gap_is_direct": false, "least_direct_gap_eV": 0.72, "density_g_per_cm3": 8.11, "volume_Å3_per_atom": 14.02, "magnetic_order": "ferromagnetic", "kind_of_order_is_decided_in_this_method": false, "net_moment_μB_per_formula_unit": 6.0, "formation_energy_with_spin_orbit_eV_per_atom": -3.775, "band_gap_with_spin_orbit_eV": 0.69, "dimensions_of_bonding": 3, "is_polar": false, "nearest_neighbours_Å": {"Hf–O": 2.08, "Eu–O": 2.25, "La–O": 2.35}, "neighbours": {"La": "8 O (2 at 2.35, 4 at 2.62 and 2 at 2.63 Å)", "Eu": "8 O (2 at 2.25 and 6 at 2.62 Å, the nearest two 180° apart)", "Hf1 and Hf2": "6 O at 2.08 to 2.09 Å [HfO₆ octahedron, angles 83 to 97°]", "O1": "1 Eu at 2.25 Å and 3 La at 2.35 Å", "O2": "2 Hf at 2.08 Å (131° apart) and 2 La at 2.62 Å", "O3": "2 Hf at 2.09 Å (131° apart), 1 Eu at 2.62 Å and 1 La at 2.63 Å"}, "shortest_distances_of_other_pairs_Å": {"La–Eu": 3.79, "La–Hf": 3.79, "Hf–Hf": 3.79, "La–La": 3.79, "Eu–Hf": 3.79}, "lowest_mixture_of_other_formulas": [{"formula": "La2Hf2O7", "space_group": "Fd-3m", "share_of_atoms": 0.5, "formation_energy_eV_per_atom": -3.848, "structure_is_from": "the Materials Project"}, {"formula": "LaEuHf2O7", "space_group": "Imma", "share_of_atoms": 0.5, "formation_energy_eV_per_atom": -3.701, "structure_is_by_analogy": true}], "energy_above_that_mixture_meV_per_atom": 0}, "structure": {"cell": {"a": 7.587, "c": 18.561}, "sites": [["La", "9d", 0.5, 0, 0.5], ["Eu", "3a", 0, 0, 0], ["Hf", "3b", 0, 0, 0.5], ["Hf", "9e", 0.5, 0, 0], ["O", "6c", 0, 0, 0.1212], ["O", "18h", 0.1372, 0.8628, 0.4436], ["O", "18h", 0.1379, 0.8621, 0.6933]], "relaxed_in": "r²SCAN", "before_relaxation": {"source": "a guess, made by putting other elements into another crystal's structure, and relaxing or resizing it with learned potentials", "space_group": "R-3m", "cell": {"a": 7.566, "c": 18.484}, "sites": [["La", "9d", 0.5, 0, 0.5], ["Eu", "3a", 0, 0, 0], ["Hf", "3b", 0, 0, 0.5], ["Hf", "9e", 0.5, 0, 0], ["O", "6c", 0, 0, 0.1209], ["O", "18h", 0.137, 0.863, 0.4435], ["O", "18h", 0.1375, 0.8625, 0.6932]]}}, "notes_on_the_results": {"notes": ["Through its 8 O, La shares edges with 4 La, 2 Eu and 6 Hf. Through its 8 O, Eu shares edges with 6 La and 6 Hf. Through its 6 O, Hf1 shares edges with 6 La, and corners with 6 Hf (Hf–O–Hf 131°). Through its 6 O, Hf2 shares edges with 4 La and 2 Eu, and corners with 6 Hf (Hf–O–Hf 131°).", "The formation energy is relative to double hcp La, distorted bcc Eu (antiferromagnetic in r²SCAN), hcp Hf and O₂ molecules.", "The relaxed crystal is itself among the listed phases, one built by analogy with a form of La₃NdZr₄O₁₄.", "Its Eu has a moment of about 6 μB, which marks it as trivalent, or nearly so. The real trivalent ion has no moment in its ground state, since its orbital moment, which is left out here, cancels its spin. r²SCAN also puts its one empty majority-spin 4f level at or just above the Fermi level, which closes any real gap or makes it far too narrow.", "The magnetic order is undecided, since the lowest states are too close to rank with confidence. The spins lie 7.6 Å or more apart and hardly couple, so they would be paramagnetic at all but the lowest temperatures.", "The gap depends on the order: in r²SCAN and on the same k-points, another state, with opposed spins and no net moment, has a gap that is 0.07 eV wider.", "The band gap is indirect, from Γ to the zone-boundary point k = (0, 0, 1.5). Both edges of the gap belong to the majority spin. The least direct gap within one spin lies at Γ. Here k is in the reciprocal axes of the conventional cell."]}, "run_times": {"relaxation_and_ground_state": ["The learned potential PET-OMat, first guess at the structure, which DFT may not use (22 atoms): 9 s on 4 vCPUs (AMD EPYC).", "r²SCAN single point, 2 runs (22 atoms, spin-polarised): 28 s (3×3×3 k-mesh) and 32 s (4×4×4 k-mesh, light settings) on 4 vCPUs (Intel Xeon).", "r²SCAN single point, 6 runs (spin-polarised): from 12 s (22 atoms, 128 k-points) to 62 s (44 atoms, 32 k-points, light settings) on 16 vCPUs (Intel Xeon), summing to 3.3 min.", "r²SCAN relaxation (22 atoms, 4×4×4 k-mesh, spin-polarised, 6 steps): 25 s on 16 vCPUs (Intel Xeon).", "r²SCAN single point with band energies, 4 runs (22 atoms, spin-polarised): from 17 s (50 k-points, bands at 12 k-points) to 54 s (128 k-points, bands at 60 k-points) on 16 vCPUs (Intel Xeon), summing to 2.0 min.", "r²SCAN+SOC single point with band energies (22 atoms, 50 k-points, bands at 12 k-points): 45 s on 16 vCPUs (Intel Xeon).", "Together these used 1.8 vCPU-hours."]}}